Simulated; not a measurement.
{"material": "amorphous Nb₆₁Si₃₉ oxide", "family": "optical oxide films and glasses", "design": {"base": "Nb", "second": "Si", "second_percent": 39, "third": null, "third_percent": 0, "fourth": null, "fourth_percent": 0}, "nominal_atomic_percent": {"Nb": 18.46, "O": 69.74, "Si": 11.8}, "method": "The learned potential PET-MAD-S 1.6 cooled 6 melts of about 98 atoms (starting temperature 3500 to 4300 K) at 78 to 95 K/ps, with its pressure corrected to DFT's, to 45% of their starting temperature, and then to 300 K in a few ps. r²SCAN+rVV10 then relaxed each glass's atoms and volume at 0 K. Springs kept the hot anions from pairing. So fast a quench leaves more disorder than a real glass has, and the composition may really crystallise or unmix. VASP then calculated the cells in r²SCAN+rVV10 at one k-point, without spin. A learned potential proposes how the ions follow a strain or a field, and directions in which it slides are pinned. That can leave one cell's modulus a fifth too high. The moduli are Voigt's averages, an upper bound. Neighbours are counted within 1.32 times the cation's usual distance to its three nearest anions, and their means are over the cations. The mean bond length averages each kind of bond's median. The formation energy is from the elements' crystals and molecules, with no correction. The electrons' responses are plain r²SCAN's. The spectrum is of independent electrons on a finer mesh, with the empty bands raised by HSE06's shift. Tauc's line is fitted where α is 30,000 to 200,000 per cm, and no gap is given where it ends well below the cells' lowest transitions. The index is at 633 nm, from ε∞ in a finite field, with that spectrum's dispersion.", "check_against_measurements": {"summary": "Against measurements on dense films and bulk glasses of oxides and oxynitrides, this method's mean error, and its root-mean-square error in a change, were: density 1% low and 5% (45 cases); Young's modulus 18% low and 21% (29 cases); index 1% high and 3% (34 cases); dielectric constant κ 3% low and 37% (76 cases); Tauc gap 13% low and 23% (31 cases, and 1 with no value). Over amorphous materials of all sorts, they were 1% high and 2% for 50 bond lengths, and 1% high and 13% for 53 coordination numbers. No formation energy or thermal conductivity was compared.", "properties": {"density": {"bar": "met", "least_change_taken_as_resolved": "12%"}, "Young's modulus": {"bar": "missed, with an error in a change of 21% (23% among films), against a bar of 11% and 64% for predicting no change", "least_change_taken_as_resolved": "26%"}, "refractive index": {"bar": "missed, with an error in a change of 4.1% among films, against a bar of 3.5% and 19% for predicting no change", "least_change_taken_as_resolved": "7%"}, "dielectric constant κ": {"bar": "missed, with an error in a change of 37% (45% among films), against a bar of 15% and 90% for predicting no change", "least_change_taken_as_resolved": "57%"}, "Tauc gap": {"bar": "missed, with an error in a change of 23%, against a bar of 9% and 39% for predicting no change", "least_change_taken_as_resolved": "26%"}, "mean bond length": {"bar": "missed, with an error in a change of 2.7% among films, against a bar of 2% and 22% for predicting no change", "least_change_taken_as_resolved": "4%"}, "mean coordination number": {"bar": "missed, with an error in a change of 13% (15% among films), against a bar of 10% and 69% for predicting no change", "least_change_taken_as_resolved": "17%"}}}, "density_g_per_cm3": {"mean": 3.351, "standard_error": 0.083, "cells": 6}, "youngs_modulus_gpa": {"mean": 49.778, "standard_error": 2.925, "cells": 5}, "refractive_index": {"mean": 1.859, "standard_error": 0.015, "cells": 4}, "static_dielectric_constant": {"mean": 12.117, "standard_error": 0.254, "cells": 4}, "tauc_gap_ev": {"mean": 4.468, "standard_error": 0.047, "cells": 4}, "mean_coordination": {"mean": 4.831, "standard_error": 0.031, "cells": 6}, "mean_bond_length_angstrom": {"mean": 1.833, "standard_error": 0.004, "cells": 6}, "formation_energy_ev_per_atom": {"mean": -2.853, "standard_error": 0.006, "cells": 6}, "neighbours": {"Nb": {"O": {"number": 5.352, "median_distance_angstrom": 1.934}}, "O": {"Nb": {"number": 1.417, "median_distance_angstrom": 1.934}, "Si": {"number": 0.679, "median_distance_angstrom": 1.624}}, "Si": {"O": {"number": 4.014, "median_distance_angstrom": 1.624}}}, "spectrum": {"note": "Near and below the gap it includes the defect states that so fast a quench leaves.", "photon_energy_ev": [3.5, 4.0, 4.5, 5.0, 5.5, 6.0, 6.5, 7.0, 7.5], "epsilon_2": [0.0, 0.0, 0.022, 0.687, 2.233, 3.579, 3.934, 3.56, 3.126]}, "notes_on_the_results": {"remarks": ["Cell 1 gave no elastic constants. They came out unstable, which this method's noise can cause.", "HSE06's highest filled and lowest empty levels at Γ, which may be a defect's, lie 4.08, 4.70, 4.42, 4.66 eV apart in the cells. It puts the six levels on each side of the gap 1.10 eV further apart, on average, than r²SCAN does.", "Tauc's line is fitted to the cells' mean r²SCAN spectrum of independent electrons, raised by that much, where α is 30,000 to 200,000 cm⁻¹. α first reaches 10,000 cm⁻¹ at 4.65 eV and 100,000 cm⁻¹ at 5.10 eV.", "The cells' own indices are 1.874, 1.872, 1.814, 1.876, and those cells' mean density is 3.416 g/cm³."]}, "run_times": ["melt and quench on the learned potential PET-MAD-S 1.6 (with VASP's single points, to correct its pressure), 6 runs (96 to 99 atoms): 7,385 to 14,129 s each on 4 vCPUs (AMD EPYC).", "r²SCAN+rVV10 relaxation in VASP, 6 runs (96 to 99 atoms): 502 to 1,706 s each on 16 vCPUs (AMD EPYC, Intel Xeon).", "r²SCAN response to a field in VASP, 4 runs (96 to 99 atoms): 2,248 to 3,239 s each on 16 vCPUs (AMD EPYC, Intel Xeon).", "r²SCAN response to a field in VASP (again, by damped steps, as the Born charges had missed their sum rule), 3 runs (96 to 99 atoms): 2,039 to 6,392 s each on 16 vCPUs (AMD EPYC, Intel Xeon).", "r²SCAN+rVV10 force constants in VASP, 4 runs (96 to 99 atoms): 432 to 1,193 s each on 16 vCPUs (AMD EPYC, Intel Xeon).", "r²SCAN+rVV10 elastic constants in VASP, with no result: 1,373 s on 16 vCPUs (AMD EPYC).", "HSE06 levels in VASP, 4 runs (96 to 99 atoms): 256 to 433 s each on 16 vCPUs (AMD EPYC, Intel Xeon).", "r²SCAN optical spectrum in VASP, 4 runs (96 to 99 atoms): 895 to 1,356 s each on 16 vCPUs (AMD EPYC, Intel Xeon).", "r²SCAN+rVV10 elastic constants in VASP, 5 runs (96 to 99 atoms): 968 to 2,365 s each on 16 vCPUs (AMD EPYC)."]}